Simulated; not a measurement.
{"film": "hydrogenated amorphous silicon carbonitride (SiCN:H) with 21% H", "guest": "Au", "charge": "0", "method": "Plane-wave PAW DFT in our DFT code, at Γ, in fixed periodic cells with one added atom of the guest. Many starts were proposed by a learned potential, and r²SCAN found every structure here, with a cutoff of 330 eV, coarse grids and a held total spin. Energies are single points at those structures, with a free spin and the program's search for lower electronic states, in r²SCAN, r²SCAN+rVV10 and PBEsol at 570 eV, and in HSE06 and DD-PBE0 at 510 eV. (The cutoffs are smooth, and the program's warnings quote their upper ends, 10% higher.) Another method may prefer another site, spin or path than r²SCAN's. DD-PBE0 is PBE0 with 1/ε∞ of exact exchange, here 0.23. A full shell with a wide gap was tested for a magnetic state only in r²SCAN. There is no spin–orbit coupling, and no thermal or zero-point term. A cell's highest filled and lowest empty Kohn–Sham levels are given where they lie at the guest, shifted for its images, which can put them outside the gap.", "cells": "The film is modelled by 5 periodic cells, with no surface, which were chosen from 12 for a low energy and a wide gap. Each was built from chosen groups, with no dangling bond, by Wooten, Winer and Weaire's bond switching on our own rough springs, at a chosen 2.35 g/cm³, so its chemistry is assumed, and a deposited film has more defects. The learned potential PET-MAD-S 1.6 then relaxed each, with or without a brief anneal, and kept whichever of 60 or more local disturbances lowered it, and r²SCAN+rVV10 relaxed it to zero stress. This record uses 2 of them. Once relaxed, the first has one twofold N.", "check_against_measurements": "This film and charge haven't been checked. In the method's main check, which it missed, singly charged ions' barriers in SiO₂ and As₂Se₃ were about a quarter too low. Six looser comparisons were from 56% too low to 31% too high, and four disputed or doubtful measurements were missed by factors of 2 to 9.", "known_errors": "Cells' barriers scatter by a median 21% of their mean. A missed chain leaves a barrier too high, and a missed site too low. Searched twice as hard from another seed, 11 barriers under 2.8 eV moved by a mean of 7% (37% at worst). Higher ones are usually too high: 11 moved by a mean of 12% (39% at worst), mostly downwards. The RPA, at r²SCAN's structures, differed from 113 full shells' barriers by a mean of 4%, and VASP's r²SCAN from 14 barriers by 1%. In cells four times as large, 9 barriers at charge +1 moved by a mean of 1.4%, and 3 other saddles weren't found again. Real films have rarer and deeper traps, and other defects, than a few small cells do.", "film_alone": {"atoms_in_a_cell": {"Si": 46, "N": 32, "C": 26, "H": 28}, "density_g_per_cm3": 2.51, "r²SCAN_permittivity_at_Γ_as_a_median_of_three_cells": {"static": 7.48, "optical": 4.29}, "gap_at_Γ_eV": {"r²SCAN": 3.16, "r²SCAN+rVV10": 3.14, "PBEsol": 2.68, "HSE06": 3.91, "DD-PBE0": 4.5}, "flaws_summed_over_these_cells": {"N with 2 bonds": 1, "C with 5 bonds": 1, "Si with 5 bonds": 1, "N with 4 bonds": 1}}, "definitions": "A cell's barrier is the highest top on the lowest chain of hops found that takes the guest from its lowest site to a site at least 10 Å away, and counts from the lowest site. The search, in r²SCAN, pulled the guest from the low sites in many directions, ran elastic bands between some of them, converged the saddles that mattered, and relaxed to both sides of each. The other methods were run only at the first site and r²SCAN's one or two highest tops, so they can miss their own highest. It's that atom's own barrier, with no field and no other defect. The charge is the whole cell's, and the barrier has no correction for its images. The film's strain energy is that of its atoms as they stand, with the guest taken away, over the untouched film. Its lasting change compares the last site with the first, each emptied and relaxed. Two of the film's atoms count as bonded up to 0.33 Å over their covalent radii's sum, unless both are Si, Ge, B or P and they share two or more N, O or C neighbours. A bond is listed as broken or made only if their distance also changes by over 0.5 Å, and a metal's contacts with metals, Si or Ge aren't listed.", "this_charge's_mean_energy_over_the_stablest_at_mid-gap_eV": {"r²SCAN": 0.0, "HSE06": 0.0}, "methods_spread_percent_of_r²SCAN's": 6, "methods_agree_on_the_cells'_order": true, "rates": {"about": "log₁₀ of the rate a second of such a move, from each method's mean barrier, with an assumed prefactor of 10¹³ a second, no field, and the film and the charge unchanged. An error of 0.2 eV is 1.5 powers of ten at 400 °C.", "100 °C": {"r²SCAN": -33.6, "r²SCAN+rVV10": -33.7, "PBEsol": -30.9, "HSE06": -32.9, "DD-PBE0": -33.1, "r²SCAN's_slowest_and_fastest_cells": [-36.6, -30.6]}, "400 °C": {"r²SCAN": -12.8, "r²SCAN+rVV10": -12.9, "PBEsol": -11.3, "HSE06": -12.5, "DD-PBE0": -12.5, "r²SCAN's_slowest_and_fastest_cells": [-14.5, -11.2]}}, "by_cell": {"cell 1": {"search": "4 paths that a learned potential proposed, 739 pulls (235 of them drawing together atoms of the film that had lost a bond) and 16 bands met 292 sites and 56 converged saddles, in 26,809 force calls, of which the last 7,323 gained little or nothing.", "r²SCAN": {"lowest_site": {"film's_bonds_changed": {"broken": {"Si–H": 3, "Si–C": 4, "Si–N": 4}, "made": {"Si–H": 1, "Si–N": 4, "Si–C": 1, "Si–Si": 1, "C–H": 2}}, "neighbours_Å": "N 2.18, Si 2.23", "cell's_moment_μB": 1.0, "film's_strain_energy_eV": -3.3, "atoms_within_3.6_Å_of_the_guest_xyz": "N -0.61 1.92 -0.82; Si 0.36 -2.18 0.31; H -2.47 0.00 -0.35; H -1.25 -0.80 2.02; H 1.96 -1.21 -1.58; H -1.49 -2.35 -0.91; N 0.94 2.44 1.41; Si -0.51 2.94 0.70; H 0.36 -1.45 -2.70; Si 0.69 2.24 -2.06; N -0.72 -2.98 -0.69; N 3.03 -0.62 0.85; N 2.25 2.05 -1.27; C -3.17 0.85 -0.39; H 0.57 1.22 -3.11; Si -2.28 2.05 -1.51; C -1.70 -1.68 2.48; H -2.08 -2.36 1.69; Si 2.29 2.72 0.37"}, "highest_top": {"distance_from_the_lowest_site_Å": 2.3, "film's_bonds_changed_since_then": {"broken": {"C–H": 1}, "made": {"Si–C": 1, "Si–H": 1}}, "neighbours_Å": "H 1.75, H 1.84, N 2.65", "cell's_moment_μB": 1.0, "guest's_Hirshfeld_moment_μB": 0.08, "lowest_empty_level": {"over_the_film's_valence_edge_eV": 1.58, "share_on_the_guest": 0.25}, "film's_strain_energy_eV": -3.5, "atoms_within_3.6_Å_of_the_guest_xyz": "H 0.40 1.43 -0.94; H 0.36 -1.79 -0.22; H 1.83 -1.11 0.79; H -1.43 -1.72 -0.84; C -0.44 -2.18 -0.90; Si 0.50 2.38 0.36; H -1.76 1.16 -1.28; N -0.83 2.04 1.48; H 1.72 0.58 -2.33; N -2.33 1.90 -0.90; N 2.08 2.13 1.07; H -2.60 0.08 1.94; C 2.73 -1.69 0.50; H -1.86 -2.35 1.43; Si -2.46 2.13 0.79; N -0.98 -2.81 1.67; Si 0.16 -2.44 -2.62; Si 2.83 -1.63 -1.52"}, "hops": [{"top_eV": 0.99, "neighbours_at_the_top_Å": "N 2.23, Si 2.26", "next_site_eV": 0.78, "neighbours_there_Å": "N 2.24, Si 2.27", "guest_moves_Å": 0.1, "film's_largest_move_Å": 1.1, "lesser_sites_passed": 1}, {"top_eV": 0.97, "neighbours_at_the_top_Å": "N 2.22, Si 2.26", "next_site_eV": 0.39, "neighbours_there_Å": "N 2.26, Si 2.32", "guest_moves_Å": 0.1, "film's_largest_move_Å": 1.2}, {"neighbours_at_the_top_Å": "H 1.75, H 1.84, N 2.65", "next_site_eV": 2.75, "neighbours_there_Å": "H 1.61, H 1.98", "guest_moves_Å": 3.2, "film's_largest_move_Å": 0.6}, {"top_eV": 3.12, "neighbours_at_the_top_Å": "H 1.62, H 2.08, H 2.18, Si 2.80", "next_site_eV": 2.53, "neighbours_there_Å": "H 1.78, C 2.06, Si 2.44", "guest_moves_Å": 1.6, "film's_largest_move_Å": 1.3}, {"top_eV": 3.16, "neighbours_at_the_top_Å": "C 2.05, H 2.08, Si 2.36", "next_site_eV": 1.19, "neighbours_there_Å": "H 1.70, N 2.14, Si 2.91", "guest_moves_Å": 5.2, "film's_largest_move_Å": 1.7, "lesser_sites_passed": 2}, {"top_eV": 2.21, "neighbours_at_the_top_Å": "N 2.09, H 2.16, H 2.17", "next_site_eV": 1.89, "neighbours_there_Å": "N 2.12, N 2.21, H 2.21", "guest_moves_Å": 2.2, "film's_largest_move_Å": 1.7, "lesser_sites_passed": 1}], "film's_bonds_changed_at_the_end": {"broken": {"C–H": 1}, "made": {"Si–C": 1, "Si–H": 1}}, "lasting_change_in_the_film_eV": -0.42}}, "cell 2": {"search": "10 paths that a learned potential proposed, 212 pulls and 7 bands met 117 sites and 38 converged saddles, in 10,073 force calls, of which the last 4,835 gained little or nothing.", "r²SCAN": {"lowest_site": {"film's_bonds_changed": {"broken": {"Si–N": 1, "Si–C": 1}}, "neighbours_Å": "H 1.76, C 2.22, Si 2.38, Si 2.44", "guest's_Bader_charge_e": -0.34, "cell's_moment_μB": 1.0, "guest's_Hirshfeld_moment_μB": 0.23, "highest_filled_level": {"over_the_film's_valence_edge_eV": 0.78, "share_on_the_guest": 0.18}, "lowest_empty_level": {"over_the_film's_valence_edge_eV": 1.43, "share_on_the_guest": 0.19}, "film's_strain_energy_eV": 1.08, "atoms_within_3.6_Å_of_the_guest_xyz": "H -1.05 0.91 -1.08; C 1.68 -1.12 0.91; Si -1.30 -1.33 1.48; Si 2.26 -0.56 -0.72; H 0.20 0.51 2.48; H -2.09 1.40 0.86; Si -0.92 0.50 -2.64; N 0.03 -3.06 -0.54; Si 0.87 -2.83 0.99; H 1.36 2.22 1.76; N 0.76 0.68 -2.98; H -0.36 2.28 2.17; H -3.14 0.78 -0.40; N -0.84 -1.20 -2.92; N 2.03 -1.77 -1.89; N 0.87 0.48 3.24; C -3.00 1.57 0.31; Si 2.13 -0.52 2.64; N -2.57 -2.31 0.66; C -0.35 -2.71 2.29; H 1.42 3.14 -0.96; C 3.38 0.88 -0.87"}, "highest_top": {"distance_from_the_lowest_site_Å": 11.6, "film's_bonds_changed_since_then": {"broken": {"Si–C": 1, "Si–N": 1}, "made": {"Si–N": 2}}, "neighbours_Å": "C 2.00, N 2.28, Si 2.30", "guest's_Bader_charge_e": -0.1, "cell's_moment_μB": 1.0, "film's_strain_energy_eV": 3.4}, "hops": [{"top_eV": 2.08, "neighbours_at_the_top_Å": "N 2.11, N 2.23, Si 2.39", "next_site_eV": 1.82, "neighbours_there_Å": "N 2.08, N 2.08, H 2.20, Si 2.54", "guest_moves_Å": 3.2, "film's_largest_move_Å": 0.8, "lesser_sites_passed": 1}, {"top_eV": 2.5, "neighbours_at_the_top_Å": "H 2.02, N 2.08", "next_site_eV": 2.03, "neighbours_there_Å": "H 1.72, N 2.10", "guest_moves_Å": 1.9, "film's_largest_move_Å": 0.5}, {"top_eV": 2.59, "neighbours_at_the_top_Å": "H 2.15, N 2.17, C 2.60, Si 2.77", "next_site_eV": 1.9, "neighbours_there_Å": "H 1.79", "guest_moves_Å": 2.4, "film's_largest_move_Å": 0.8, "lesser_sites_passed": 2}, {"top_eV": 2.26, "neighbours_at_the_top_Å": "H 1.74", "next_site_eV": 1.41, "neighbours_there_Å": "H 1.56, N 2.25, Si 2.40", "guest_moves_Å": 3.1, "film's_largest_move_Å": 1.2, "lesser_sites_passed": 3}, {"top_eV": 3.28, "neighbours_at_the_top_Å": "H 1.75, C 2.19, N 2.63, Si 2.99", "next_site_eV": 2.67, "neighbours_there_Å": "H 1.75, C 2.19, N 2.67", "guest_moves_Å": 1.0, "film's_largest_move_Å": 1.5}, {"top_eV": 3.67, "neighbours_at_the_top_Å": "C 2.00, N 2.28, Si 2.30", "next_site_eV": 3.25, "neighbours_there_Å": "C 1.98, N 2.09, Si 2.31", "guest_moves_Å": 2.9, "film's_largest_move_Å": 1.9}], "film's_bonds_changed_at_the_end": {"broken": {"Si–C": 1, "Si–N": 1}, "made": {"Si–N": 2}}, "lasting_change_in_the_film_eV": 1.93}}}, "doubts": ["Some of these results are doubtful; see the notes after them."], "notes_on_the_results": {"doubts": ["At the lowest site in cell 1, in r²SCAN, r²SCAN+rVV10, PBEsol, HSE06 and DD-PBE0, much of the spin lies in the film, away from the guest.", "At the lowest site in cell 1, the guest binds to or undoes a flaw of the cell's own (C with 5 bonds, N with 2 bonds), which may hold some of the charge, and may be rarer in a real film.", "At the highest top in cell 2, in r²SCAN, r²SCAN+rVV10, PBEsol, HSE06 and DD-PBE0, much of the spin lies in the film, away from the guest.", "At the lowest site in cell 2, the guest binds to or undoes a flaw of the cell's own (N with 4 bonds), which may hold some of the charge, and may be rarer in a real film.", "In cell 2 the guest leaves the film damaged, so a lower way probably exists, which may be a collective one.", "In cell 2 a clearly lower chain goes 9.5 Å, so the barrier depends much on the distance that is asked."]}, "run_times": ["further relaxations at one charge, in r²SCAN at the searches' cutoff, in our DFT code, 2 runs (133 atoms): 96 to 105 s each on one H100.", "a stretch of the search for hops, in r²SCAN at the searches' cutoff, in our DFT code, 5 runs (133 atoms): 222 to 4,216 s each on one H100.", "searches for saddles and their ends with a learned potential, and not DFT, 4 runs (133 atoms): 293 to 497 s each on one shared H100.", "saddles from proposed paths, in r²SCAN at the searches' cutoff, in our DFT code, 2 runs (133 atoms): 191 to 378 s each on one H100.", "bands that could complete a lower chain, in r²SCAN at the searches' cutoff, in our DFT code (133 atoms): 59 s on one H100.", "single points in r²SCAN, with the search for lower states, in our DFT code, 8 runs (132 to 133 atoms): 92 to 793 s each on 8 vCPUs (AMD EPYC 9755).", "single points in r²SCAN, then r²SCAN+rVV10, then PBEsol, with the search for lower states, in our DFT code, 5 runs (133 atoms): 181 to 321 s each on 8 vCPUs (AMD EPYC 9755).", "single points in HSE06, then DD-PBE0, with the search for lower states, in our DFT code, 5 runs (133 atoms): 24 to 47 s each on one H100.", "relaxations of the film with the guest taken out, in r²SCAN at the searches' cutoff, in our DFT code, 2 runs (132 atoms): 170 to 279 s each on 4 vCPUs (AMD EPYC 9755)."]}